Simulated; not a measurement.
{"material": "amorphous SiO₂/largely crystalline HfO₂ with an oxide layer of 75% Gd and 25% Ge", "family": "dipole layers between amorphous silica and largely crystalline hafnia", "design": {"dopant": "Ge", "codopant": "Gd", "share": 75}, "added_cations_1e14_per_cm2": {"Gd": 5.44, "Ge": 1.81}, "method": "Learned potentials made this structure. NEP89 quenched the two films, and PET-MAD relaxed them, and then, with every mass set to 25 u, melted the middle of the stack at 5000 K, held it at 3200 K for 4.5 ps, cooled it to 1400 K in 9 ps and then to 100 K, and relaxed it. r²SCAN in VASP at 420 eV (PAW, Γ point, dipole correction) then relaxed it for up to 12 steps, towards 0.12 eV/Å. Atoms tagged 0 stayed where the potentials put them, and those tagged 2 moved as one body. A threshold shift is the vacuum step of a blank, which is the same stack with a layer of HfO₂, less this stack's. The learned potential is poor for open 4f shells, so it melted Y in place of Gd, and only the DFT relaxation tells the two apart. There Gd is trivalent, with its 4f electrons held in the core, so their levels are left out of the gap. Our DFT code has no PAW file of Eu, Gd or Yb with 4f in the core, so VASP calculated these cells. The undoped ones are our DFT code's.", "check_against_measurements": "This method missed its check: for six elements, differences between mean shifts were 0.32 V off, where 0.25 was allowed and predicting no change gives 0.44. That supports a large change's direction, and not its size. The other quantities are unchecked. Measured with Gd alone, in other stacks: about −0.35 V from a cap of unknown dose, though +0.11 V without the gate's silicon overlayer (Caraveo-Frescas et al., Applied Physics Letters, 2012). No measured shift was compared for Ge.", "limits": "There is no silicon channel, gate metal or fixed charge, and the layer was put at the interface by hand. The potentials have no explicit long-range electrostatics. PET-MAD's energies favour large dipoles more than r²SCAN's do, so it probably exaggerates differences between layers. The slab's free faces can set its gap. The melt's height is fixed by an assumed volume for each oxide, which the added thickness mostly repeats.", "note": "This is one small glass. Its step scatters from glass to glass by 0.6 to 1.2 V, depending on the layer, so only the mean of many is a prediction. A state's shares are of its weight inside VASP's PAW spheres, and another division would give other shares.", "zero_of_the_shifts": "The blank only adds HfO₂ to HfO₂, which should shift nothing, yet its vacuum step lies 0.26 ± 0.05 V from that of the stack with no layer, for an unknown cause. So the zero of these shifts is unsure by about that much, and those from the blank were mostly more negative than the measured ones.", "threshold_shift_of_all_cells_V": {"mean": -0.382, "standard_error": 0.074, "cells": 127, "mean_from_the_stack_with_no_layer": -0.122}, "r2SCAN": {"vacuum_step_hafnia_less_silica_eV": -0.625, "slab_gap_eV": 4.145, "highest_filled_state_shares": {"O": 0.95, "Si": 0.0, "Hf": 0.05, "Gd": 0.0, "Ge": 0.0}, "lowest_empty_state_shares": {"O": 0.39, "Si": 0.03, "Hf": 0.19, "Gd": 0.19, "Ge": 0.21}, "threshold_shift_V": -0.993, "largest_force_left_eV_per_angstrom": 0.07, "dopants": {"Gd": {"effective_coordination_number": 5.37, "oxygen_bond_angstrom": 2.297, "share_of_its_oxygens_on_Si": 0.61, "share_of_its_oxygens_on_Hf": 0.43}, "Ge": {"effective_coordination_number": 3.97, "oxygen_bond_angstrom": 1.777, "share_of_its_oxygens_on_Si": 0.12, "share_of_its_oxygens_on_Hf": 0.75}}, "Si_O_Si_bridges": 41, "oxygens_on_one_Si": 14, "O_O_bonds": 0}, "structure_from_the_learned_potentials": {"cell_angstrom": [10.5, 10.5, 30.0], "elements": "O O O O O O Si Si O Si Si O Si Si O O O Si O O O O O Si O Si O O O O O O Si O O Si Si Si O Si O O O O Si O O O Si O O Si Si Si O Si O O O Si O Si O O O Si O O O Si O O O Hf O Hf O O Hf O O O O O Hf Hf O O O O O O Hf O Hf O O O O Hf O O O O O O Hf Hf Hf Hf O O Hf O O O Hf Hf O O O Hf O O O Hf Hf Hf O Hf O O O Hf Hf O O Hf O O O O O Hf O Gd Gd O O O O Gd Ge O O O Gd Gd Gd O O Ge O O O", "tags": "010010110101110000001111100001100101110110010101000011100010001111111111211221122212122212112112111122211112121122222122212122222121121112112111111111111111111111111", "positions_angstrom": [[6.141, 8.973, 7.775], [10.094, 5.532, 11.292], [9.391, 1.949, 9.535], [10.166, 5.298, 6.729], [0.992, 7.542, 10.256], [6.963, 2.756, 8.888], [8.355, 3.197, 9.612], [1.489, 1.161, 17.3], [1.742, 6.793, 5.957], [4.189, 8.774, 11.006], [8.683, 5.002, 7.335], [8.804, 0.542, 11.601], [6.748, 5.757, 12.959], [10.442, 0.241, 14.656], [5.403, 3.307, 6.93], [3.148, 7.397, 8.134], [1.824, 9.548, 8.458], [3.17, 6.574, 6.729], [3.683, 3.306, 8.908], [4.172, 9.455, 9.524], [5.553, 9.101, 14.557], [10.068, 3.46, 13.089], [6.834, 7.3, 13.437], [3.055, 3.667, 10.363], [4.258, 7.15, 10.708], [0.199, 6.823, 6.479], [8.494, 9.266, 7.051], [4.538, 7.1, 6.001], [6.724, 8.22, 5.48], [2.992, 2.366, 11.25], [0.853, 5.308, 14.525], [7.877, 6.436, 7.114], [0.592, 8.653, 9.045], [1.878, 4.823, 10.205], [10.077, 9.801, 9.528], [9.024, 0.429, 10.023], [8.0, 0.752, 13.009], [2.676, 10.178, 13.439], [7.638, 0.006, 9.289], [6.275, 8.841, 13.182], [9.968, 9.218, 14.982], [3.407, 5.007, 6.981], [8.854, 4.558, 8.909], [1.863, 6.251, 12.432], [5.357, 8.448, 6.418], [6.408, 5.804, 11.373], [4.016, 9.436, 6.76], [3.067, 3.912, 13.615], [8.147, 7.855, 6.269], [7.968, 3.675, 6.65], [6.979, 1.038, 6.942], [7.304, 10.127, 7.763], [2.301, 5.258, 13.786], [5.084, 5.77, 10.414], [3.775, 0.799, 13.797], [4.506, 4.257, 7.896], [0.11, 7.644, 7.881], [5.345, 5.358, 8.81], [7.678, 9.646, 13.376], [3.329, 9.028, 8.209], [9.567, 7.525, 5.501], [6.842, 2.643, 7.278], [8.205, 3.594, 11.156], [5.811, 4.814, 13.939], [3.017, 9.356, 12.003], [9.274, 4.375, 12.089], [4.302, 4.517, 11.096], [1.33, 0.012, 18.561], [5.6, 9.096, 11.758], [1.108, 6.053, 10.974], [9.127, 1.102, 14.176], [1.087, 0.185, 13.46], [10.342, 3.603, 24.518], [1.537, 1.435, 20.353], [1.134, 7.926, 19.444], [10.34, 10.293, 22.993], [5.09, 9.175, 22.706], [6.787, 5.425, 21.014], [5.024, 6.391, 20.374], [5.089, 6.453, 22.506], [5.091, 3.923, 22.696], [6.838, 3.604, 24.516], [10.362, 2.616, 20.613], [8.59, 9.178, 22.7], [8.582, 1.426, 20.342], [6.84, 5.042, 22.987], [10.342, 6.409, 24.458], [10.338, 1.16, 24.47], [6.839, 2.538, 20.343], [1.589, 9.173, 22.701], [10.297, 5.516, 20.699], [4.108, 4.576, 16.576], [1.589, 7.701, 24.09], [3.252, 2.527, 20.064], [3.563, 6.79, 16.595], [8.591, 3.928, 22.704], [6.723, 9.53, 17.015], [10.253, 4.858, 17.113], [3.099, 6.416, 14.626], [5.039, 1.393, 20.242], [5.098, 1.202, 22.509], [8.59, 6.456, 22.504], [3.337, 8.849, 24.52], [8.624, 0.067, 18.792], [3.473, 7.673, 20.748], [3.472, 5.043, 20.859], [6.906, 9.413, 19.015], [1.59, 2.454, 24.095], [10.141, 9.222, 19.141], [5.089, 7.702, 24.093], [8.409, 5.121, 18.919], [3.804, 8.641, 17.157], [10.342, 5.04, 22.987], [3.34, 6.407, 24.462], [1.594, 6.45, 22.504], [10.338, 8.85, 24.517], [3.34, 10.287, 22.992], [10.24, 4.001, 19.042], [6.839, 6.41, 24.461], [6.84, 8.851, 24.519], [8.591, 1.208, 22.509], [3.661, 4.065, 18.677], [1.592, 3.921, 22.7], [10.402, 0.018, 20.801], [3.341, 3.601, 24.517], [3.341, 5.039, 22.987], [8.589, 7.706, 24.089], [5.092, 2.456, 24.091], [3.342, 1.159, 24.461], [8.368, 6.445, 20.402], [1.586, 1.201, 22.512], [9.334, 7.91, 17.649], [5.676, 6.658, 16.145], [6.84, 10.294, 22.994], [6.938, 3.609, 18.529], [1.655, 4.722, 19.072], [8.728, 8.365, 20.191], [8.59, 2.455, 24.096], [5.452, 4.931, 18.985], [0.442, 0.965, 16.052], [6.844, 1.161, 24.469], [5.072, 10.314, 18.997], [6.427, 7.557, 19.529], [1.869, 6.301, 20.346], [3.187, 0.136, 20.829], [4.52, 2.589, 12.793], [9.491, 4.303, 15.004], [1.358, 7.185, 16.562], [8.258, 5.181, 13.161], [9.231, 6.581, 15.381], [6.888, 0.053, 20.811], [7.768, 8.347, 15.613], [5.69, 4.947, 15.789], [2.997, 1.094, 16.842], [7.046, 4.023, 16.407], [3.448, 6.346, 18.583], [4.539, 10.277, 16.044], [3.142, 9.094, 19.192], [1.039, 7.674, 14.416], [2.664, 9.125, 14.667], [8.733, 2.627, 18.6], [10.223, 6.603, 16.874], [5.168, 2.516, 18.417], [6.685, 1.644, 13.014], [1.1, 2.417, 18.258]]}, "structure_after_r2SCAN": {"cell_angstrom": [10.5, 10.5, 30.0], "elements": "O O O O O O Si Si O Si Si O Si Si O O O Si O O O O O Si O Si O O O O O O Si O O Si Si Si O Si O O O O Si O O O Si O O Si Si Si O Si O O O Si O Si O O O Si O O O Si O O O Hf O Hf O O Hf O O O O O Hf Hf O O O O O O Hf O Hf O O O O Hf O O O O O O Hf Hf Hf Hf O O Hf O O O Hf Hf O O O Hf O O O Hf Hf Hf O Hf O O O Hf Hf O O Hf O O O O O Hf O Gd Gd O O O O Gd Ge O O O Gd Gd Gd O O Ge O O O", "tags": "010010110101110000001111100001100101110110010101000011100010001111111111211221122212122212112112111122211112121122222122212122222121121112112111111111111111111111111", "positions_angstrom": [[6.141, 8.973, 7.775], [10.096, 5.572, 11.222], [9.391, 1.949, 9.535], [10.166, 5.298, 6.729], [1.015, 7.559, 10.243], [6.963, 2.756, 8.888], [8.356, 3.198, 9.616], [1.591, 1.358, 17.179], [1.742, 6.793, 5.957], [4.222, 8.801, 11.011], [8.683, 5.002, 7.335], [8.825, 0.533, 11.594], [6.802, 5.831, 12.902], [10.533, 0.376, 14.579], [5.403, 3.307, 6.93], [3.148, 7.397, 8.134], [1.824, 9.548, 8.458], [3.17, 6.574, 6.729], [3.683, 3.306, 8.908], [4.172, 9.455, 9.524], [5.527, 9.143, 14.515], [10.141, 3.531, 13.029], [6.9, 7.38, 13.345], [3.036, 3.683, 10.347], [4.287, 7.177, 10.718], [0.199, 6.823, 6.479], [8.494, 9.266, 7.051], [4.538, 7.1, 6.001], [6.724, 8.22, 5.48], [2.963, 2.39, 11.24], [0.964, 5.342, 14.516], [7.877, 6.436, 7.114], [0.592, 8.653, 9.045], [1.87, 4.838, 10.13], [10.077, 9.801, 9.528], [9.031, 0.429, 10.018], [8.051, 0.817, 13.004], [2.735, 10.246, 13.422], [7.638, 0.006, 9.289], [6.291, 8.912, 13.164], [10.057, 9.354, 14.892], [3.407, 5.007, 6.981], [8.854, 4.558, 8.909], [1.899, 6.225, 12.363], [5.357, 8.448, 6.418], [6.438, 5.816, 11.321], [4.016, 9.436, 6.76], [3.152, 3.952, 13.622], [8.147, 7.855, 6.269], [7.968, 3.675, 6.65], [6.979, 1.038, 6.942], [7.304, 10.127, 7.763], [2.391, 5.306, 13.756], [5.091, 5.793, 10.407], [3.871, 0.834, 13.765], [4.506, 4.257, 7.896], [0.11, 7.644, 7.881], [5.345, 5.358, 8.81], [7.686, 9.735, 13.404], [3.329, 9.028, 8.209], [9.567, 7.525, 5.501], [6.842, 2.643, 7.278], [8.214, 3.611, 11.154], [5.854, 4.914, 13.88], [3.055, 9.392, 11.992], [9.299, 4.422, 12.052], [4.279, 4.552, 11.068], [1.409, 0.196, 18.41], [5.646, 9.161, 11.719], [1.123, 6.057, 10.93], [9.191, 1.21, 14.124], [1.178, 0.344, 13.389], [10.457, 3.835, 24.346], [1.649, 1.652, 20.212], [1.204, 8.132, 19.328], [10.456, 10.526, 22.82], [5.206, 9.407, 22.533], [6.902, 5.628, 20.837], [5.135, 6.614, 20.221], [5.205, 6.685, 22.334], [5.206, 4.156, 22.524], [6.954, 3.836, 24.343], [10.482, 2.819, 20.492], [8.706, 9.411, 22.527], [8.705, 1.646, 20.191], [6.956, 5.274, 22.814], [10.458, 6.642, 24.285], [10.454, 1.392, 24.297], [6.942, 2.732, 20.208], [1.705, 9.406, 22.528], [10.395, 5.734, 20.556], [4.164, 4.767, 16.484], [1.705, 7.933, 23.917], [3.347, 2.742, 19.926], [3.663, 7.021, 16.43], [8.707, 4.161, 22.531], [6.897, 9.738, 16.919], [10.395, 5.006, 17.041], [3.207, 6.515, 14.492], [5.134, 1.613, 20.083], [5.214, 1.435, 22.336], [8.706, 6.688, 22.331], [3.453, 9.082, 24.347], [8.745, 0.294, 18.653], [3.574, 7.872, 20.597], [3.597, 5.265, 20.69], [7.043, 9.633, 18.917], [1.706, 2.687, 23.922], [10.246, 9.443, 18.993], [5.205, 7.935, 23.92], [8.526, 5.356, 18.775], [3.976, 8.844, 17.001], [10.458, 5.272, 22.814], [3.456, 6.639, 24.289], [1.71, 6.683, 22.331], [10.454, 9.083, 24.344], [3.456, 10.52, 22.819], [10.352, 4.217, 18.951], [6.955, 6.642, 24.288], [6.956, 9.084, 24.346], [8.707, 1.44, 22.336], [3.752, 4.3, 18.567], [1.708, 4.154, 22.527], [10.514, 0.225, 20.647], [3.457, 3.833, 24.344], [3.457, 5.272, 22.814], [8.705, 7.938, 23.916], [5.207, 2.688, 23.918], [3.458, 1.391, 24.288], [8.47, 6.676, 20.248], [1.702, 1.433, 22.339], [9.47, 8.079, 17.524], [5.803, 6.808, 16.038], [6.956, 10.526, 22.821], [7.036, 3.857, 18.468], [1.765, 4.924, 18.957], [8.802, 8.6, 20.014], [8.706, 2.688, 23.923], [5.544, 5.18, 18.821], [0.54, 1.16, 15.938], [6.96, 1.393, 24.296], [5.212, 10.56, 18.814], [6.524, 7.783, 19.394], [1.98, 6.525, 20.192], [3.316, 0.364, 20.673], [4.576, 2.632, 12.744], [9.578, 4.337, 14.988], [1.486, 7.326, 16.43], [8.307, 5.249, 13.115], [9.375, 6.681, 15.277], [6.998, 0.271, 20.664], [7.861, 8.423, 15.54], [5.754, 5.088, 15.716], [3.11, 1.284, 16.753], [7.114, 4.162, 16.338], [3.52, 6.584, 18.422], [4.809, 10.55, 16.047], [3.243, 9.298, 19.019], [1.049, 7.739, 14.242], [2.638, 9.171, 14.611], [8.836, 2.87, 18.503], [10.361, 6.746, 16.779], [5.268, 2.761, 18.308], [6.75, 1.726, 13.006], [1.185, 2.6, 18.154]]}, "run_times": ["melt and quench of 2 cells with the learned potential PET-MAD, 64 runs (165 atoms): 3,140 to 6,475 s each on 4 vCPUs (AMD EPYC, Intel Xeon).", "r²SCAN relaxation in VASP, 128 runs (165 atoms): 1,196 to 7,557 s each on 16 vCPUs (AMD EPYC, Intel Xeon).", "HSE06 single point in VASP, 4 runs (165 atoms): 1,632 to 2,377 s each on 16 vCPUs (AMD EPYC)."]}